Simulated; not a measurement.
{"formula": "InGaSiF6", "space_group": "P3m1", "property": "refractive index and optical absorption", "method": {"name": "r²SCAN by independent particles, moved to HSE06's gap, without excitons, local fields, phonons or spin–orbit coupling", "program": "our DFT code", "known_error": "In our tests on 54 crystals with direct gaps over 1.2 eV, it missed the refractive index measured below the gap by 3% on average, while Abbe numbers were about a quarter too high, and absorption near the edge was often only half the measured."}, "notes": ["The onsets rest on HSE06's gap, which is too narrow in such halides, and leave out excitons, which lower a real edge and so take back part of that error. In our tests on five, that gap lay from 1.5 eV under the measured edge of absorption to 0.3 above it.", "The remaining notes are on the crystal's structure and ground state.", "The gap of a halide in r²SCAN is typically 25 to 35% too narrow, by our tests."], "caution": "Some of these results are doubtful; see the notes after them.", "structure": {"cell": {"a": 5.654, "c": 5.002}, "sites": [["In", "1a", 0, 0, 0], ["Ga", "1b", "1/3", "2/3", 0.4534], ["Si", "1c", "2/3", "1/3", 0.5932], ["F", "3d", 0.5236, 0.4764, 0.7876], ["F", "3d", 0.8091, 0.1909, 0.401]], "relaxed_in": "r²SCAN", "starting_structure": "a calculated one from the Alexandria database"}, "values": {"refractive_index_at_long_wavelengths": 1.7, "electronic_permittivity": 2.9, "refractive_index_at_589_nm": 1.74, "refractive_index_at_589_nm_by_polarisation": {"across c": 1.75, "along c": 1.73}, "birefringence_at_long_wavelengths": 0.015, "birefringence_at_589_nm": 0.016, "abbe_number": 24, "onset_of_direct_absorption_at_1_per_μm_eV": 5.24, "onset_above_band_gap_eV": 0.01, "onset_of_direct_absorption_at_10_per_μm_eV": 5.34, "direct_absorption_at_589_nm_per_μm": 0, "efficiency_of_an_ideal_solar_cell_0.5_μm_thick_by_direct_absorption_percent": 0.0}, "ground_state": {"method": "r²SCAN", "program": "our DFT code", "energy_above_hull_meV_per_atom": 71, "magnetic_order": "none"}, "repeats": [{"of": "an absorption spectrum", "report": ["Optical spectrum by independent particles, in VASP with r²SCAN, on the structure that r²SCAN relaxed in our DFT code, without excitons, local fields, phonons or spin–orbit coupling. It takes from our DFT code what the highest bands add to ε₁. VASP's own direct gap at our DFT code's k-point is 4.54 eV, against 4.55 in our DFT code. VASP's spectrum is moved to the first run's gaps in HSE06, which weren't repeated here.", "It gives: Kane energy of the transition across the least direct gap, 2.15 eV; photon energy at which absorption reaches 1 per μm, 5.28 eV; height of the onset of absorption above the band gap, 0.04 eV; absorption coefficient at 589 nm, 0.00 per μm; spread of the onset of absorption between polarisations, 0.07 eV; refractive index at 589 nm, 1.75; birefringence at 589 nm, 0.016; electronic permittivity by independent particles, 2.92; Abbe number, 24.4; long-wave birefringence by independent particles, 0.015; limiting solar efficiency of a film 500 nm thick, 0.0%."]}], "notes_on_the_results": {"notes": ["Every transition is moved up by 0.69 eV, which makes the least direct gap 5.24 eV, as in HSE06. That is also its band gap.", "The transition across r²SCAN's least direct gap, at K, is allowed: its Kane energy 2|p|²/m is 2.16 eV, as a mean over polarisations (3.2 across c and 0.00 along c).", "Some polarisation reaches 1 per μm at 5.24 eV, and at 5.33 eV all of them do, a spread of 0.09 eV. By axis, it is first reached at 5.24 eV across c and 5.33 eV along c.", "Up to 12 eV, the mean ε₂, smoothed, has peaks of 5.5 at 6.3 eV and 3.1 at 8.4 eV.", "Spin–orbit coupling, which is left out, narrows the band gap by 0.06 eV, and may move the onsets by as much."]}, "run_times": {"this_property": ["Our DFT code, HSE06 single point with band energies (9 atoms, 48 k-points, bands at 2 k-points): 15 s on 16 vCPUs (AMD EPYC).", "Our DFT code, r²SCAN single point with independent-particle optics, 2 runs (9 atoms, 150 k-points): 11 s (1 k-point for the optics, 19 empty bands) and 4.1 min (30 empty bands) on 4 vCPUs (AMD EPYC).", "Together these used 21 vCPU-minutes."]}}